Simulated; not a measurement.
{"formula": "NaHgPO4", "space_group": "Cmcm", "property": "effective masses", "method": {"name": "r²SCAN without spin–orbit coupling or phonons, as the bare bands' conductivity masses, averaged over each edge's carriers at 300 K", "program": "The DFT code and BoltzTraP2 26.3.1", "known_error": "In our tests against HSE06 with spin–orbit coupling, r²SCAN's mean masses were 8% off for the electrons of 12 semiconductors and 13% off for the holes of nine, which were mostly too light."}, "notes": ["A carrier's mass is the harmonic mean over directions.", "The distance to the next band is the least at one k-point, among the states within 0.1 eV of the edge.", "Spin–orbit coupling on its heavy atoms can change the masses markedly.", "Coordinates of k are in the reciprocal axes of the conventional cell.", "The remaining notes are on the crystal's structure and ground state.", "The gap in r²SCAN is typically 20 to 30% too narrow, by our tests."], "values": {"electron_mass_mₑ": 0.37, "electron_masses_by_direction_mₑ": {"along c": 0.2, "along b": 0.56, "along a": 0.77}, "electron_density_of_states_mass_mₑ": 0.44, "effective_density_of_conduction_states_at_300_K_per_cm3": 7.3e+18, "conduction_bottom_at": "Γ", "distance_to_the_next_conduction_band_eV": 1.47, "hole_mass_mₑ": 2.7, "hole_masses_by_direction_mₑ": {"along c": 1.9, "along b": 3.2, "along a": 3.4}, "hole_density_of_states_mass_mₑ": 7.6, "effective_density_of_valence_states_at_300_K_per_cm3": 5.2e+20, "valence_top_at": "near k = (0.17, 1, 0.47)", "distance_to_the_next_valence_band_eV": 0.0}, "structure": {"cell": {"a": 5.858, "b": 9.394, "c": 6.464}, "sites": [["Na", "4a", 0, 0, 0], ["Hg", "4c", 0, 0.3059, 0.25], ["P", "4c", 0, 0.6391, 0.25], ["O", "8f", 0, 0.254, 0.5645], ["O", "8g", 0.2151, 0.5468, 0.25]], "relaxed_in": "r²SCAN", "starting_structure": "a calculated one from the Materials Project"}, "ground_state": {"method": "r²SCAN", "program": "dft", "energy_above_hull_meV_per_atom": 0, "magnetic_order": "none"}, "notes_on_the_results": {"notes": ["Two bands meet at the valence top."]}, "run_times": {"this_property": ["r²SCAN single point with band energies, 2 runs (14 atoms, 48 k-points): 10 s (bands at 1 k-point) and 12 s (bands at 60 k-points) on 4 vCPUs (AMD EPYC).", "r²SCAN single point with band energies, 5 runs (14 atoms, 48 k-points): from 9 s (bands at 256 k-points) to 17 s (bands at 320 k-points) on 16 vCPUs (AMD EPYC), summing to 58 s.", "BoltzTraP2, band interpolation and Boltzmann transport (14 atoms, 7 bands, 784 irreducible k-points): 34 s on 4 vCPUs (AMD EPYC).", "Together these used 19 vCPU-minutes."]}}